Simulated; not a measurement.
{"material": "HfO2 with Sn on 25% of the cation sites, stress-free", "series": ["HfO2 with 8 X on cation sites, in a cell of 32 formula units, stress-free: the element X changes", "Fluorite oxides with 8 Sn on cation sites, in a cell of 32 formula units, stress-free: the host changes", "HfO2 with n Sn on cation sites, in a cell of 32 formula units, stress-free: the number n changes"], "method": "Plane-wave PAW DFT in our DFT code, with static nuclei, in a neutral periodic cell of 32 formula units, Hf24Sn8O64. Structures were searched with the learned potential PET-MAD, which also proposed the steps, and relaxed on r²SCAN+rVV10's forces at the k-point (¼, ¼, ¼). Values in r²SCAN, PBEsol and LDA are each relaxed again in that functional, on its own lattice, and HSE06's are single points on the r²SCAN+rVV10 structures. Energies, gaps and charges are taken on four k-points that include Γ, after a search for lower electronic states, which also tries spin in the main method, and in the others if the gap is narrow. A gap is between the last filled and the first empty level there, a defect's included. The smooth cutoff is centred at 570 eV, or 510 eV in HSE06. The cell's edges are free and its angles held, but for the monoclinic phase's own. The polar phase's long axis is a, its polar and spacer layers alternate along b, and its polar axis is c. Space groups are those of the pure oxides. Each phase was tested for a plateau by relaxing its atoms further, towards 0.001 eV/Å, and then its cell if they moved, and any fall of over 0.5 meV per formula unit was kept. The cations are in one fixed quasi-random arrangement. Coordinations are Hoppe's effective ones, with their weighted bond lengths. The search for the tetragonal phase leans against forms in which Hf and Zr lose their eighth bond, and of two searches for a sevenfold phase, one that keeps it whole is preferred to one that half collapses. Two cells' levels are lined up by the mean electrostatic potential at their O atoms. There is no vibrational, surface or interface energy.", "known_errors": ["The checks against measurements give mean differences, for r²SCAN+rVV10 unless another method is named. Our marks were set beforehand. A value's is in brackets, and changes between compositions or stresses have to be within 50% of their size, with 80% going the right way.", "The polar phase's lattice constants, against measured ones of HfO2 with Ce, Y or Zr and of ZrO2: 0.6% off on 16 values (mark 1%). This met our marks.", "The HSE06 gap, against a film of Hf0.5Zr0.5O2: 6% too high on 1 value (mark 10%). This met our marks.", "The tetragonal phase's energy over the monoclinic's at 0 K, against the heats of that change in hot HfO2 and ZrO2: 28% too high on 2 values (mark 30%); the change is 98% off. This missed our marks.", "Whether the dopants with which one lab found a high remanent polarisation (Y, La, Sr, Ba, Nd, Sm and Er) favour polar over monoclinic HfO2, at 6.25%, more than those with a low one (Al, Ga, In, Mg, Co and Ni): 42 of 42 pairs go the right way. This met our marks. The order within either group wasn't tested.", "Which way HfO2's phases move with more Y, Sr, Ba, Mg or Ce, against experiment: 5 of 6 go the right way. This met our marks. The wrong one is Mg's.", "Other dopants weren't checked, nor the effects of vacancies or strain.", "VASP's r²SCAN+rVV10 differs by 6% on 23 energies (of 36 meV per formula unit on average).", "In undoped crystals, on 33 energies (of 47 meV per formula unit on average), the differences from the RPA are 6% for r²SCAN+rVV10, 33% for r²SCAN, 13% for PBEsol, 35% for LDA and 50% for HSE06.", "A doped cell's stress-free phases are searched twice, the second time harder. So a lower form may remain.", "Another quasi-random arrangement of the dopants changed 84 energies between phases by 24% on average, and 28 meV per formula unit at most."], "doubts": ["Some of these results are doubtful; see the notes after them."], "energy_over_the_polar_phase_meV_per_formula_unit": {"monoclinic (P2₁/c)": {"r²SCAN+rVV10": -33.2, "PBEsol": -44.6, "LDA": -33.2, "HSE06": -63.9, "methods_agree_on_the_sign": "yes among these, but the polar phase isn't kept in r²SCAN"}, "antipolar orthorhombic (Pbca)": {"r²SCAN+rVV10": -12.7, "PBEsol": -9.5, "LDA": -14.2, "HSE06": 2.4, "methods_agree_on_the_sign": "no among these, but the polar phase isn't kept in r²SCAN"}, "tetragonal (P4₂/nmc)": {"r²SCAN+rVV10": 40.1, "PBEsol": 36.3, "LDA": 40.4, "HSE06": 24.3, "methods_agree_on_the_sign": "yes among these, but the polar phase isn't kept in r²SCAN"}, "non-polar orthorhombic (Pbcn)": {"r²SCAN+rVV10": -27.6, "PBEsol": -20.3, "LDA": 27.9, "HSE06": -94.6, "methods_agree_on_the_sign": "no among these, but the polar phase isn't kept in r²SCAN"}}, "lowest_of_these": {"r²SCAN+rVV10": "monoclinic", "PBEsol": "monoclinic", "LDA": "monoclinic", "HSE06": "Pbcn"}, "r²SCAN+rVV10_over_the_polar_phase_in_two_other_quasi_random_arrangements_searched_once_meV_per_formula_unit": [{"monoclinic": -30.7, "antipolar": -13.2, "Pbcn": -27.5}, {"monoclinic": -26.4, "antipolar": -10.5, "tetragonal": 34.5, "Pbcn": -25.7}], "changes": {"from": "HfO2, stress-free", "the monoclinic (P2₁/c) phase's energy over the polar phase's, in meV per formula unit": {"r²SCAN+rVV10": 11.0, "PBEsol": 16.2, "LDA": 16.4, "HSE06": 5.4, "methods_agree_on_the_sign": "yes among these, but the polar phase isn't kept in r²SCAN"}, "the antipolar orthorhombic (Pbca) phase's energy over the polar phase's, in meV per formula unit": {"r²SCAN+rVV10": 7.1, "PBEsol": 7.2, "LDA": 4.4, "HSE06": 15.8, "methods_agree_on_the_sign": "yes among these, but the polar phase isn't kept in r²SCAN"}, "the tetragonal (P4₂/nmc) phase's energy over the polar phase's, in meV per formula unit": {"r²SCAN+rVV10": -41.2, "PBEsol": -39.0, "LDA": -27.9, "HSE06": -52.9, "methods_agree_on_the_sign": "yes among these, but the polar phase isn't kept in r²SCAN"}, "the non-polar orthorhombic (Pbcn) phase's energy over the polar phase's, in meV per formula unit": {"r²SCAN+rVV10": -93.5, "PBEsol": -82.9, "LDA": -95.1, "HSE06": -90.5, "methods_agree_on_the_sign": "yes among these, but the polar phase isn't kept in r²SCAN"}, "the polar phase's gap, in eV": {"r²SCAN+rVV10": -1.08, "PBEsol": -1.24, "LDA": -1.09, "HSE06": -1.18, "methods_agree_on_the_sign": "yes among these, but the polar phase isn't kept in r²SCAN"}, "the polar phase's last filled and first empty levels, in eV": {"HSE06": [0.01, -1.18]}}, "phases": {"polar orthorhombic (Pca2₁)": {"search": "PET-MAD relaxed 27 starts, of which 0 kept this phase, and r²SCAN+rVV10 refined 2.", "r²SCAN+rVV10": {"a_b_c_A": [5.266, 5.005, 5.058], "volume_per_cation_site_A3": 33.33, "by_element": {"Sn": {"coordination": 6.3, "bond_A": 2.106, "bader_charge_e": 2.6}, "Hf": {"coordination": 6.7, "bond_A": 2.128, "bader_charge_e": 2.73}, "O": {"coordination": 3.3, "bond_A": 2.122, "bader_charge_e": -1.35}}, "mean_anion_shifts_from_fluorite_A": {"tetragonal_along_a": 0.373, "polar_along_c": 0.249, "antipolar_along_c": 0.287}, "rms_shift_from_the_pure_phase_A": 0.07}, "PBEsol": {"a_b_c_A": [5.268, 5.013, 5.062]}, "LDA": {"a_b_c_A": [5.202, 4.975, 5.014]}, "gap_eV": {"r²SCAN+rVV10": 3.9, "PBEsol": 3.14, "LDA": 3.28, "HSE06": 4.96}}, "monoclinic (P2₁/c)": {"search": "PET-MAD relaxed 51 starts, of which 51 kept this phase, and r²SCAN+rVV10 refined 2.", "r²SCAN+rVV10": {"a_b_c_A": [5.357, 5.115, 5.1], "angles_deg": [90.0, 90.0, 97.9], "volume_per_cation_site_A3": 34.6, "by_element": {"Sn": {"coordination": 6.1, "bond_A": 2.084, "bader_charge_e": 2.6}, "Hf": {"coordination": 6.5, "bond_A": 2.117, "bader_charge_e": 2.73}, "O": {"coordination": 3.3, "bond_A": 2.113, "bader_charge_e": -1.35}}}, "r²SCAN": {"a_b_c_A": [5.385, 5.13, 5.1], "angles_deg": [90.0, 90.0, 97.7]}, "PBEsol": {"a_b_c_A": [5.334, 5.115, 5.131], "angles_deg": [90.0, 90.0, 98.6]}, "LDA": {"a_b_c_A": [5.26, 5.064, 5.11], "angles_deg": [90.0, 90.0, 98.8]}, "gap_eV": {"r²SCAN+rVV10": 3.88, "r²SCAN": 3.89, "PBEsol": 3.08, "LDA": 3.19, "HSE06": 4.94}, "last_filled_and_first_empty_levels'_shifts_from_the_polar_phase_eV": {"HSE06": [0.07, 0.05]}}, "antipolar orthorhombic (Pbca)": {"search": "PET-MAD relaxed 51 starts, of which 51 kept this phase, and r²SCAN+rVV10 refined 2.", "r²SCAN+rVV10": {"a_b_c_A": [5.208, 4.991, 5.049], "volume_per_cation_site_A3": 32.81, "by_element": {"Sn": {"coordination": 6.8, "bond_A": 2.129, "bader_charge_e": 2.6}, "Hf": {"coordination": 6.9, "bond_A": 2.134, "bader_charge_e": 2.73}, "O": {"coordination": 3.5, "bond_A": 2.131, "bader_charge_e": -1.35}}}, "r²SCAN": {"a_b_c_A": [5.219, 5.006, 5.064]}, "PBEsol": {"a_b_c_A": [5.214, 4.997, 5.054]}, "LDA": {"a_b_c_A": [5.172, 4.955, 5.009]}, "gap_eV": {"r²SCAN+rVV10": 3.92, "r²SCAN": 3.86, "PBEsol": 3.15, "LDA": 3.32, "HSE06": 4.97}, "last_filled_and_first_empty_levels'_shifts_from_the_polar_phase_eV": {"HSE06": [-0.08, -0.08]}}, "tetragonal (P4₂/nmc)": {"search": "PET-MAD relaxed 59 starts, of which 50 kept this phase, and r²SCAN+rVV10 refined 3.", "r²SCAN+rVV10": {"a_b_c_A": [5.28, 5.051, 5.07], "volume_per_cation_site_A3": 33.8, "by_element": {"Sn": {"coordination": 5.7, "bond_A": 2.061, "bader_charge_e": 2.59}, "Hf": {"coordination": 6.2, "bond_A": 2.119, "bader_charge_e": 2.74}, "O": {"coordination": 3.0, "bond_A": 2.104, "bader_charge_e": -1.35}}, "rms_shift_from_the_pure_phase_A": 0.29, "share_of_Hf_and_Zr_with_eight_bonds_of_those_that_vacancies_allow": 0.58}, "r²SCAN": {"a_b_c_A": [5.313, 5.063, 5.08]}, "PBEsol": {"a_b_c_A": [5.272, 5.055, 5.075]}, "LDA": {"a_b_c_A": [5.191, 5.012, 5.032]}, "gap_eV": {"r²SCAN+rVV10": 4.19, "r²SCAN": 4.18, "PBEsol": 3.42, "LDA": 3.51, "HSE06": 5.26}, "last_filled_and_first_empty_levels'_shifts_from_the_polar_phase_eV": {"HSE06": [-0.04, 0.26]}}, "non-polar orthorhombic (Pbcn)": {"search": "PET-MAD relaxed 51 starts, of which 51 kept this phase, and r²SCAN+rVV10 refined 2.", "r²SCAN+rVV10": {"a_b_c_A": [5.709, 4.872, 5.203], "volume_per_cation_site_A3": 36.18, "by_element": {"Sn": {"coordination": 5.9, "bond_A": 2.067, "bader_charge_e": 2.62}, "Hf": {"coordination": 5.8, "bond_A": 2.08, "bader_charge_e": 2.74}, "O": {"coordination": 2.9, "bond_A": 2.077, "bader_charge_e": -1.35}}}, "r²SCAN": {"a_b_c_A": [5.732, 4.879, 5.218]}, "PBEsol": {"a_b_c_A": [5.715, 4.883, 5.203]}, "LDA": {"a_b_c_A": [5.646, 4.859, 5.151]}, "gap_eV": {"r²SCAN+rVV10": 4.45, "r²SCAN": 4.4, "PBEsol": 3.65, "LDA": 3.84, "HSE06": 5.54}, "last_filled_and_first_empty_levels'_shifts_from_the_polar_phase_eV": {"HSE06": [-0.33, 0.26]}}}, "r²SCAN+rVV10_structure_of_the_polar_phase": {"cell_A": [[10.532, 0.0, 0.0], [0.0, 10.01, 0.0], [0.0, 0.0, 10.116]], "fractional_positions": {"Sn": "0.0198 0.0069 0.0035; 0.2293 0.5060 0.2557; 0.4818 0.2489 0.2569; 0.5245 0.5067 0.5063; 0.4797 0.7445 0.7522; 0.7299 0.5052 0.2519; 0.7302 0.5072 0.7543; 0.7713 0.7448 0.0034", "Hf": "0.0161 0.0095 0.4977; 0.9843 0.2424 0.2497; 0.9824 0.2417 0.7500; 0.0178 0.5078 0.9978; 0.0134 0.5072 0.5004; 0.9859 0.7413 0.2479; 0.9856 0.7430 0.7460; 0.2366 0.0106 0.2500; 0.2327 0.0082 0.7493; 0.2673 0.2428 0.9992; 0.2653 0.2420 0.5027; 0.2330 0.5071 0.7474; 0.2663 0.7408 0.9987; 0.2655 0.7419 0.4963; 0.5168 0.0093 0.0017; 0.5159 0.0066 0.4980; 0.4831 0.2374 0.7498; 0.5139 0.5078 0.9959; 0.4829 0.7421 0.2459; 0.7339 0.0094 0.2472; 0.7347 0.0055 0.7500; 0.7659 0.2418 0.9980; 0.7662 0.2399 0.4999; 0.7682 0.7433 0.4963", "O": "0.1372 0.1439 0.1244; 0.1158 0.1460 0.3746; 0.1339 0.1453 0.6252; 0.1132 0.1434 0.8751; 0.0678 0.4099 0.1785; 0.1823 0.4090 0.4328; 0.0663 0.4099 0.6790; 0.1850 0.4097 0.9271; 0.1407 0.6422 0.1260; 0.1112 0.6436 0.3760; 0.1389 0.6439 0.6241; 0.1132 0.6439 0.8741; 0.0693 0.9093 0.1797; 0.1843 0.9117 0.4273; 0.0681 0.9102 0.6746; 0.1811 0.9085 0.9267; 0.3893 0.1137 0.1268; 0.3666 0.1103 0.3757; 0.3838 0.1031 0.6248; 0.3634 0.1051 0.8757; 0.3181 0.3457 0.1786; 0.4321 0.3457 0.4337; 0.3170 0.3392 0.6800; 0.4334 0.3393 0.9273; 0.3922 0.6135 0.1156; 0.3570 0.6114 0.3635; 0.3914 0.6077 0.6165; 0.3630 0.6067 0.8687; 0.3183 0.8464 0.1740; 0.4321 0.8409 0.4254; 0.3159 0.8392 0.6780; 0.4314 0.8430 0.9283; 0.6407 0.1415 0.1209; 0.6135 0.1463 0.3707; 0.6347 0.1396 0.6228; 0.6136 0.1415 0.8732; 0.5677 0.4093 0.1767; 0.6828 0.4067 0.4286; 0.5678 0.4048 0.6819; 0.6834 0.4098 0.9299; 0.6419 0.6412 0.1183; 0.6118 0.6425 0.3708; 0.6450 0.6359 0.6179; 0.6085 0.6418 0.8658; 0.5680 0.9094 0.1778; 0.6829 0.9117 0.4270; 0.5678 0.9047 0.6756; 0.6822 0.9069 0.9286; 0.8891 0.1072 0.1202; 0.8652 0.1057 0.3721; 0.8849 0.1078 0.6224; 0.8613 0.1100 0.8705; 0.8192 0.3422 0.1785; 0.9323 0.3394 0.4282; 0.8177 0.3447 0.6770; 0.9339 0.3424 0.9276; 0.8919 0.6123 0.1165; 0.8618 0.6043 0.3669; 0.8926 0.6136 0.6175; 0.8608 0.6100 0.8677; 0.8187 0.8424 0.1805; 0.9348 0.8403 0.4264; 0.8187 0.8426 0.6742; 0.9323 0.8444 0.9258"}}, "notes_on_the_results": {"doubts": ["In r²SCAN, the polar phase relaxed to a structure nearer to the Pbcn phase. It ended 0.04 Å rms from the pure Pbcn phase, with 0 atoms over 0.7 Å from its sites, and -1% of the way to the monoclinic phase.", "The cell that is listed as tetragonal is so only on average. It has distorted with the cell's own period, and only 58% of the Hf and Zr that could have eight bonds keep them. An undistorted tetragonal phase would lie higher."]}, "run_times": ["one phase's search with PET-MAD, and its r²SCAN+rVV10 relaxations in our DFT code, 3 runs (96 atoms): 214 to 339 s each on 4 vCPUs (AMD EPYC).", "one phase's search with PET-MAD, and its r²SCAN+rVV10 relaxations in our DFT code, 17 runs (96 atoms): 152 to 611 s each on 8 vCPUs (AMD EPYC).", "tighter r²SCAN+rVV10 relaxations of the phases in our DFT code, 14 runs (96 atoms): 49 to 155 s each on 8 vCPUs (AMD EPYC, Intel Xeon).", "r²SCAN+rVV10 single points in our DFT code, with a search for lower electronic states and Bader charges (96 atoms): 1,088 s on 16 vCPUs (AMD EPYC).", "the phases, bands and saddle relaxed again in r²SCAN, in our DFT code, with steps from PET-MAD (96 atoms): 526 s on 8 vCPUs (AMD EPYC).", "tighter r²SCAN relaxations of the phases in our DFT code (96 atoms): 210 s on 8 vCPUs (AMD EPYC).", "r²SCAN single points in our DFT code, with a search for lower electronic states (96 atoms): 204 s on 16 vCPUs (AMD EPYC).", "the phases, bands and saddle relaxed again in PBEsol, in our DFT code, with steps from PET-MAD (96 atoms): 1,741 s on 8 vCPUs (AMD EPYC).", "tighter PBEsol relaxations of the phases in our DFT code (96 atoms): 223 s on 8 vCPUs (AMD EPYC).", "PBEsol single points in our DFT code, with a search for lower electronic states (96 atoms): 147 s on 16 vCPUs (AMD EPYC).", "the phases, bands and saddle relaxed again in LDA, in our DFT code, with steps from PET-MAD (96 atoms): 2,328 s on 8 vCPUs (AMD EPYC).", "tighter LDA relaxations of the phases in our DFT code (96 atoms): 281 s on 8 vCPUs (Intel Xeon).", "LDA single points in our DFT code, with a search for lower electronic states (96 atoms): 110 s on 16 vCPUs (AMD EPYC).", "HSE06 single points in our DFT code, with a search for lower electronic states (96 atoms): 76 s on one H200.", "r²SCAN+rVV10 single points in our DFT code, with a search for lower electronic states, 2 runs (96 atoms): 142 to 187 s each on 16 vCPUs (AMD EPYC).", "HSE06 single points in our DFT code, with a search for lower electronic states (96 atoms): 69 s on one H100."]}